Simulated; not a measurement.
{"formula": "SnSb", "space_group": "Fm-3m", "property": "Mössbauer parameters", "of": {"nucleus": "119Sn"}, "method": {"name": "r²SCAN+rVV10", "program": "dft", "known_error": "In our tests its isomer shifts missed 27 measured ones by 0.12 mm/s on average, and its splittings were typically a quarter off, and too large for tin(II)."}, "notes": ["The parameters are for atoms at rest.", "The isomer shift is against CaSnO₃ or SnO₂, from the density at the nucleus by a straight line that is fitted to measured shifts. How well it ranks similar crystals hasn't been tested.", "The values leave out spin–orbit coupling.", "The remaining notes are on the crystal's structure and ground state.", "A real form can lie above another if it is made at high pressure or temperature. DFT can also misrank two forms, as r²SCAN puts rutile above anatase, and hcp Co above bcc."], "structure": {"cell": {"a": 6.104}, "sites": [["Sn", "4a", 0, 0, 0], ["Sb", "4b", 0.5, 0.5, 0.5]], "relaxed_in": "r²SCAN+rVV10", "starting_structure": "a calculated one from the Materials Project"}, "values": {"sites": {"Sn": {"isomer_shift_mm_per_s": 2.5, "quadrupole_splitting_mm_per_s": 0}}}, "ground_state": {"method": "r²SCAN+rVV10", "program": "dft", "energy_above_hull_meV_per_atom": 6, "magnetic_order": "none"}, "notes_on_the_results": {"notes": ["By Löwdin's projections, Sn's valence shell holds 1.60 s and 2.34 p electrons. These counts move charge from anions to cations, so they compare only between sites with like neighbours, and to about 0.03 electron. In a few test crystals an s electron was worth about +3.6 mm/s of shift, and a p electron −0.4.", "The remaining notes are on the crystal's structure and ground state.", "The crystal lies 6 meV per atom above another structure of this formula, one built by analogy with a form of GeAs, in space group C2/m."]}, "run_times": {"this_property": ["r²SCAN+rVV10 single point with electric field gradients, 2 runs (2 atoms): 10 s (19×19×19 k-mesh) and 17 s (26×26×26 k-mesh) on 4 vCPUs (AMD EPYC).", "r²SCAN+rVV10 single point (2 atoms, 16×16×16 k-mesh): 9 s on 4 vCPUs (AMD EPYC).", "Together these used 2.4 vCPU-minutes."]}}